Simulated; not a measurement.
{"formula": "Ti2RuRh9", "space_group": "P4/mmm", "property": "optical response and colour of a metal", "method": {"name": "r²SCAN", "program": "dft", "known_error": "In our tests on 21 metals, its reflectance near 633 nm missed the measured one by 4 percentage points in the median, but by 19 to 28 in copper, TiN and AuAl₂, and in an earlier test by 38 in VN."}, "notes": ["The spectrum is that of independent particles, without local fields or spin–orbit coupling. The free electrons' damping isn't calculated, but taken as 0.1 eV. The transitions between bands are smeared by 0.1 eV, and their lifetimes, which would smooth peaks and dips, are left out.", "A reflectance is a flat surface's at normal incidence, and the colour is that of its mirror reflection in daylight. They and ε are means over polarisations. The film is free-standing and has that mean ε, and the sunlight is AM1.5G. The sphere is far smaller than the wavelength, and a value for a range is a mean over photon energy. The dip is the lowest clear local minimum from 390 to 750 nm, and its place is only rough.", "The lowest plasmon is taken as the first energy at which ε₁ rises through zero with an ε₂ under 2, or under 5 if that zero is sharp. The strongest peak of energy loss can lie far higher. Over 8 eV ε₁ often grazes zero, so the plasmon can be many eV wide, and another zero could have counted. Its energy hasn't been tested against measurement."], "structure": {"cell": {"a": 3.805, "c": 11.486}, "sites": [["Ti", "2g", 0, 0, 0.3384], ["Ru", "1a", 0, 0, 0], ["Rh", "1c", 0.5, 0.5, 0], ["Rh", "2e", 0, 0.5, 0.5], ["Rh", "2h", 0.5, 0.5, 0.3314], ["Rh", "4i", 0, 0.5, 0.1632]], "relaxed_in": "r²SCAN", "starting_structure": "a calculated one from the Alexandria database"}, "values": {"unscreened_plasma_energy_of_free_electrons_eV": 5.26, "least_unscreened_plasma_energy_over_polarisations_eV": 3.88, "polarisation_of_plasmon_and_onset": "across c", "lowest_plasmon_eV": 9.47, "interband_onset_eV": null, "reflectance_percent": {"450 nm": 70, "550 nm": 70, "633 nm": 71, "650 nm": 71}, "permittivity_at_633_nm": {"ε1": -13, "ε2": 46}, "dip_in_reflectance": {"wavelength_nm": 540, "reflectance_percent": 70}, "interband_ε2": {"0.5 eV": 91, "0.75 eV": 73, "1 eV": 79, "1.25 eV": 70, "1.5 eV": 59, "2 eV": 44, "3 eV": 27, "5 eV": 5.9}, "plasmonic_quality_−ε1/ε2_at_633_nm": 0.28, "colour_CIELAB": {"L*": 87, "a*": 1, "b*": 0, "C*": 1}, "sunlight_absorbed_by_an_opaque_piece_percent": 28, "daylight_through_a_10_nm_film_percent": 9, "width_of_hyperbolic_range_eV": 0.0, "absorption_of_a_small_sphere_in_water_um2_per_um3": {"400 to 700 nm": 6.8, "700 to 1350 nm": 2.3}, "mean_interband_ε2_from_800_to_2500_nm": 73}, "ground_state": {"method": "r²SCAN", "program": "dft", "energy_above_hull_meV_per_atom": 16, "magnetic_order": "none"}, "notes_on_the_results": {"notes": ["The free electrons' plasma energy is 5.26 eV (5.8 across c and 3.9 along c). The plasmon is given for light polarised across c, where the crystal conducts best. With the transitions between bands, the lowest plasmon lies at 9.47 eV, where that polarisation's ε₁ rises through zero and ε₂, with the free electrons' part, is 1.2.", "For light polarised across c, the ε₂ of the transitions between bands is already over 1 at 0.3 eV, the lowest energy that is looked at, so no onset is given. A clear window, in which it stays under 1 just above the plasmon, is looked for only where the plasmon lies under 5 eV.", "The absorption of a small sphere of it in water has no strong, clear peak between 0.5 and 5 eV, but rises to 59 μm² per μm³ by 5 eV. The sphere's plasmon needs ε₁ near −3.5 and a small ε₂.", "From 0.59 eV to 1.34 eV, ε₁ is negative for one polarisation and positive for another. But to count as hyperbolic it has to be larger in size than ε₂ in both, and no such range is 0.05 eV wide. Within that stretch it comes nearest at 0.77 eV, where ε is −25 + 78i across c and 27 + 85i along c."]}, "run_times": {"this_property": ["r²SCAN single point with independent-particle optics (12 atoms, 384 k-points, 192-point k-mesh for the optics, 212 bands, k·p interpolation between the k-points): 2.7 min on 4 vCPUs (Intel Xeon)."]}}